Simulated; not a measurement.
{"formula": "MnGa2Br4Cl4", "space_group": "C2/m", "property": "band gap", "method": {"name": "HSE06, without phonons or spin–orbit coupling", "program": "dft"}, "notes": ["Whether the gap is direct is judged in the zone of the magnetic cell, which is twice as large as the crystal's primitive cell and folds its bands.", "Excitations within a partly filled d shell can absorb light far below this gap.", "The remaining notes are on the crystal's structure and ground state.", "r²SCAN+U+rVV10 can choose the wrong magnetic order, or give one to a crystal that really has none."], "caution": "The crystal's structure or ground state is in some doubt; see the notes after the results.", "values": {"band_gap_eV": 4.22, "gap_type": "direct", "least_direct_gap_eV": 4.22, "sizes_of_the_largest_moments_within_atomic_spheres_μB": {"Mn": 4.52}}, "structure": {"cell": {"a": 12.975, "b": 7.748, "c": 6.179, "beta": 96.04}, "sites": [["Mn", "2a", 0, 0, 0], ["Ga", "4i", 0.1815, 0, 0.6304], ["Br", "8j", 0.0928, 0.2357, 0.7664], ["Cl", "4i", 0.1658, 0, 0.2699], ["Cl", "4i", 0.3443, 0, 0.7304]], "relaxed_in": "r²SCAN+U+rVV10 (U = 1.7 eV on Mn)", "starting_structure": "a calculated one from the Open Quantum Materials Database"}, "ground_state": {"method": "r²SCAN+U+rVV10", "program": "dft", "energy_above_hull_meV_per_atom": 5, "band_gap_eV": 3.45, "magnetic_order": "antiferromagnetic"}, "notes_on_the_results": {"notes": ["The remaining notes are on the crystal's structure and ground state.", "The crystal's relaxation moved far from the starting structure."], "on_the_method": {"known_error": "We have no test on such salts of divalent manganese, and in our tests on ten ionic halides without moments, to which it gave 4 to 6 eV, HSE06 was 1.1 to 2.6 eV narrower than the measured band gap."}}, "run_times": {"this_property": ["HSE06 single point with band energies (22 atoms, 12 k-points, bands at 4 k-points, spin-polarised): 60 s on 16 vCPUs (Intel Xeon)."]}}